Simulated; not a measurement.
{"material": "amorphous SiO₂/largely crystalline HfO₂ with an oxide layer of Zr, at 10.9×10¹⁴ cations/cm²", "family": "thinner and thicker dipole layers between amorphous silica and largely crystalline hafnia", "design": {"dopant": "Zr", "codopant": null, "share": 50, "cations": 12}, "added_cations_1e14_per_cm2": {"Zr": 10.88}, "method": "Learned potentials made this structure. NEP89 quenched the two films, and PET-MAD relaxed them, and then, with every mass set to 25 u, melted the middle of the stack at 5000 K, held it at 3200 K for 4.5 ps, cooled it to 1400 K in 9 ps and then to 100 K, and relaxed it. r²SCAN at 500 eV (PAW, Γ point, dipole correction) then relaxed it for up to 12 steps, towards 0.12 eV/Å. Atoms tagged 0 stayed where the potentials put them, and those tagged 2 moved as one body. The undoped stacks' and crystalline oxides' values were calculated beforehand in the DFT code, with the same PAW files. A threshold shift is the vacuum step of a blank, which is the same stack with a layer of HfO₂, less this stack's. The blank's layer has as many cations as this one. What HSE06 adds to the blank is taken from a blank with eight. No cell was tested for whether bonds still join the silica to the hafnia.", "check_against_measurements": "At this dose the method failed its check. With La, Al and Y, mean shifts from the blank were 0.37 V off, where predicting no shift gives 0.29, though the three came out in the measured order. From the stack with no layer, which wasn't the check's zero, they were 0.20 V off. The measured values were interpolated or scaled from other doses, and the other elements and quantities are unchecked at this one. No measured shift was compared for Zr.", "limits": "There is no silicon channel, gate metal or fixed charge, and the layer was put at the interface by hand. The potentials have no explicit long-range electrostatics. PET-MAD's energies favour large dipoles more than r²SCAN's do, so it probably exaggerates differences between layers. The slab's free faces can set its gap. The melt's height is fixed by an assumed volume for each oxide, which the added thickness mostly repeats.", "note": "This is one small glass. Its step scatters from glass to glass by 0.6 to 1.2 V, depending on the layer, so only the mean of many is a prediction. A state's shares are as the DFT code divides it among the atoms, and another division would give other shares.", "zero_of_the_shifts": "The blank only adds HfO₂ to HfO₂, which should shift nothing, yet its vacuum step lies 0.41 ± 0.05 V from that of the stack with no layer, for an unknown cause. So the zero of these shifts is unsure by about that much, and those from the blank were mostly more negative than the measured ones. This layer's mean shift is negative from the blank and positive from the stack with no layer, so the calculation doesn't show which way it moves a threshold.", "threshold_shift_of_all_cells_V": {"mean": -0.118, "standard_error": 0.066, "cells": 128, "mean_from_the_stack_with_no_layer": 0.292}, "r2SCAN": {"vacuum_step_hafnia_less_silica_eV": -0.429, "slab_gap_eV": 3.519, "highest_filled_state_shares": {"Si": 0.0, "O": 0.96, "Hf": 0.04, "Zr": 0.0}, "lowest_empty_state_shares": {"Si": 0.01, "O": 0.3, "Hf": 0.01, "Zr": 0.68}, "threshold_shift_V": -1.296, "largest_force_left_eV_per_angstrom": 0.186, "dopants": {"Zr": {"effective_coordination_number": 5.33, "oxygen_bond_angstrom": 2.087, "share_of_its_oxygens_on_Si": 0.33, "share_of_its_oxygens_on_Hf": 0.5}}, "Si_O_Si_bridges": 41, "oxygens_on_one_Si": 14, "O_O_bonds": 0}, "structure_from_the_learned_potentials": {"cell_angstrom": [10.5, 10.5, 31.0], "elements": "Si Si O O O O Si Si O Si Si Si O O Si O O O O O Si Si Si O Si Si O O Si Si O Si O O O O O Si Si O O O O O O O O O O O Si O Si O O O Si O O O Si O O O O O O O O Si Si O O O O O O O O Hf Hf O Hf Hf O O Hf O O Hf Hf O O O Hf O O O O O O O Hf O O Hf Hf Hf Hf O O Hf Hf O O O Hf Hf O O O O O O Hf O O Hf Hf O O O O Hf O O Hf O O O Hf O Hf O Zr O O Zr O Zr Zr O O O Zr O O O O O O Zr O O O Zr O Zr Zr Zr O O O O O O O Zr O Zr", "tags": "010100010111011111010101011000001110111100011011101101011010000110011010122222112222222112211212121211111112222112212221112122121212211111221111111111111111111111111111111111111111", "positions_angstrom": [[0.085, 1.847, 6.501], [1.038, 8.153, 9.588], [5.733, 1.923, 9.164], [7.973, 1.063, 15.038], [9.48, 2.924, 5.87], [9.494, 8.159, 6.441], [8.336, 3.964, 6.497], [4.174, 10.079, 15.806], [6.788, 7.422, 6.211], [2.835, 3.227, 11.43], [6.958, 0.984, 9.682], [3.802, 0.656, 11.826], [6.843, 3.628, 5.922], [5.967, 9.141, 11.78], [5.317, 9.377, 10.273], [3.843, 3.808, 12.579], [6.386, 7.969, 14.61], [0.033, 6.586, 14.799], [8.656, 5.58, 6.392], [6.333, 4.07, 11.643], [0.212, 9.227, 6.792], [10.379, 3.589, 11.739], [4.4, 2.756, 8.769], [10.022, 2.144, 12.389], [8.275, 7.118, 6.873], [8.662, 7.282, 10.019], [3.378, 9.857, 12.704], [4.267, 8.167, 5.43], [3.259, 9.254, 6.18], [3.869, 7.798, 8.548], [1.657, 8.867, 6.069], [5.261, 3.991, 6.183], [6.04, 3.168, 14.039], [7.869, 6.158, 10.898], [5.743, 6.126, 17.255], [4.216, 2.88, 5.558], [4.155, 10.489, 10.391], [7.534, 9.638, 11.768], [6.812, 5.619, 12.037], [3.622, 3.361, 10.029], [1.594, 2.156, 5.952], [10.28, 0.24, 6.305], [2.362, 7.375, 8.976], [4.798, 7.942, 9.839], [2.544, 7.63, 13.189], [8.092, 7.309, 8.493], [8.387, 1.411, 9.142], [2.538, 1.646, 11.714], [7.405, 0.695, 11.271], [3.715, 9.208, 7.75], [5.364, 3.169, 12.602], [8.412, 8.711, 10.781], [5.203, 6.975, 6.109], [5.477, 6.542, 12.179], [8.313, 3.641, 8.077], [0.774, 9.823, 13.45], [1.92, 9.0, 12.59], [0.012, 2.103, 8.103], [10.295, 7.13, 9.927], [4.516, 6.73, 7.549], [3.172, 1.799, 6.229], [5.078, 5.465, 5.483], [3.427, 1.845, 7.84], [1.448, 8.882, 11.012], [9.644, 3.579, 10.298], [3.462, 0.288, 5.673], [4.916, 3.97, 7.795], [5.069, 1.582, 12.256], [6.445, 9.974, 9.273], [9.313, 2.744, 8.971], [0.056, 5.031, 14.3], [0.502, 9.185, 8.411], [0.074, 6.078, 18.099], [4.32, 4.229, 23.758], [1.844, 2.473, 25.515], [4.653, 5.978, 25.569], [9.902, 2.471, 25.57], [1.844, 5.976, 25.516], [1.449, 1.24, 17.221], [9.578, 9.239, 20.604], [3.21, 9.475, 24.042], [7.093, 9.477, 25.514], [5.798, 7.724, 25.144], [0.546, 4.221, 25.145], [4.32, 0.726, 23.758], [1.792, 7.726, 23.557], [0.545, 7.722, 25.144], [9.891, 4.111, 20.41], [0.243, 7.221, 20.748], [0.548, 0.722, 25.145], [8.461, 9.474, 24.042], [7.632, 5.719, 18.877], [5.626, 5.13, 20.476], [9.572, 0.723, 23.757], [9.297, 6.035, 20.011], [7.043, 7.722, 23.557], [0.141, 1.442, 15.074], [1.844, 9.474, 25.515], [7.421, 0.744, 19.719], [7.094, 5.977, 25.517], [6.954, 4.01, 16.454], [2.838, 6.837, 19.477], [7.105, 4.15, 21.432], [4.037, 3.964, 18.844], [5.52, 2.775, 21.638], [2.155, 7.852, 21.265], [0.87, 3.577, 21.722], [3.209, 5.978, 24.042], [5.795, 0.724, 25.145], [4.652, 9.474, 25.569], [7.09, 2.474, 25.514], [3.241, 8.276, 18.09], [1.91, 5.349, 18.528], [9.903, 5.972, 25.567], [1.793, 4.225, 23.559], [5.116, 0.125, 20.564], [8.459, 2.472, 24.043], [8.46, 5.973, 24.042], [4.65, 2.478, 25.57], [8.182, 9.802, 21.869], [2.812, 2.577, 21.948], [7.377, 3.307, 19.59], [9.57, 4.22, 23.758], [5.594, 1.91, 17.765], [3.21, 2.477, 24.042], [7.042, 0.724, 23.558], [9.93, 0.184, 19.38], [5.795, 4.226, 25.146], [6.58, 0.931, 21.577], [7.04, 4.226, 23.559], [8.312, 5.802, 21.779], [1.793, 0.727, 23.557], [9.571, 7.724, 23.755], [6.924, 7.52, 18.183], [7.458, 5.593, 13.534], [3.168, 5.932, 21.926], [5.78, 0.043, 18.731], [2.917, 1.5, 19.553], [4.321, 7.726, 23.756], [9.902, 9.472, 25.569], [2.182, 0.483, 21.149], [1.958, 4.317, 20.266], [3.931, 4.183, 21.024], [3.233, 9.442, 22.001], [10.192, 7.449, 16.503], [1.884, 3.764, 17.199], [0.783, 9.534, 21.57], [4.58, 7.58, 13.62], [9.677, 4.22, 15.389], [7.524, 9.459, 15.418], [0.139, 2.858, 16.54], [9.642, 9.344, 15.696], [2.93, 0.327, 15.123], [2.442, 9.263, 19.616], [6.317, 2.218, 15.719], [3.969, 10.4, 17.44], [4.196, 3.128, 15.994], [2.844, 6.23, 16.959], [8.099, 7.207, 16.417], [8.209, 9.659, 13.227], [4.722, 5.857, 14.688], [9.602, 0.687, 13.606], [5.6, 0.18, 15.32], [1.422, 3.931, 11.392], [4.015, 8.49, 15.712], [6.771, 5.856, 15.382], [8.206, 2.388, 21.87], [6.114, 4.304, 18.404], [3.216, 4.79, 15.569], [3.307, 2.131, 17.816], [1.592, 4.48, 14.469], [9.419, 2.619, 17.945], [10.005, 4.765, 12.788], [5.208, 8.453, 18.763], [0.414, 1.787, 21.17], [1.366, 8.592, 16.984], [7.078, 9.514, 17.376], [9.162, 1.985, 19.823], [8.589, 7.958, 19.324], [1.157, 10.321, 15.889]]}, "structure_after_r2SCAN": {"cell_angstrom": [10.5, 10.5, 31.0], "elements": "Si Si O O O O Si Si O Si Si Si O O Si O O O O O Si Si Si O Si Si O O Si Si O Si O O O O O Si Si O O O O O O O O O O O Si O Si O O O Si O O O Si O O O O O O O O Si Si O O O O O O O O Hf Hf O Hf Hf O O Hf O O Hf Hf O O O Hf O O O O O O O Hf O O Hf Hf Hf Hf O O Hf Hf O O O Hf Hf O O O O O O Hf O O Hf Hf O O O O Hf O O Hf O O O Hf O Hf O Zr O O Zr O Zr Zr O O O Zr O O O O O O Zr O O O Zr O Zr Zr Zr O O O O O O O Zr O Zr", "tags": "010100010111011111010101011000001110111100011011101101011010000110011010122222112222222112211212121211111112222112212221112122121212211111221111111111111111111111111111111111111111", "positions_angstrom": [[0.085, 1.847, 6.501], [1.026, 8.13, 9.575], [5.733, 1.923, 9.164], [7.996, 0.895, 14.959], [9.48, 2.924, 5.87], [9.494, 8.159, 6.441], [8.336, 3.964, 6.497], [4.214, 9.817, 15.748], [6.788, 7.422, 6.211], [2.829, 3.269, 11.382], [6.962, 0.986, 9.695], [3.722, 0.664, 11.681], [6.843, 3.628, 5.922], [5.964, 9.139, 11.746], [5.318, 9.373, 10.248], [3.836, 3.75, 12.587], [6.426, 7.805, 14.488], [0.044, 6.41, 15.029], [8.656, 5.58, 6.392], [6.303, 3.992, 11.546], [0.212, 9.227, 6.792], [10.405, 3.638, 11.737], [4.4, 2.756, 8.769], [10.095, 2.185, 12.394], [8.275, 7.118, 6.873], [8.673, 7.234, 10.003], [3.27, 9.938, 12.591], [4.267, 8.167, 5.43], [3.259, 9.254, 6.18], [3.869, 7.798, 8.548], [1.657, 8.867, 6.069], [5.261, 3.991, 6.183], [6.101, 3.03, 13.944], [7.888, 6.08, 10.837], [5.849, 5.881, 17.187], [4.216, 2.88, 5.558], [4.12, 10.452, 10.284], [7.539, 9.584, 11.742], [6.816, 5.526, 11.948], [3.649, 3.433, 10.004], [1.594, 2.156, 5.952], [10.28, 0.24, 6.305], [2.362, 7.375, 8.976], [4.82, 7.931, 9.816], [2.619, 7.644, 13.156], [8.092, 7.309, 8.493], [8.385, 1.418, 9.146], [2.489, 1.686, 11.536], [7.45, 0.664, 11.276], [3.715, 9.208, 7.75], [5.364, 3.098, 12.538], [8.409, 8.657, 10.753], [5.203, 6.975, 6.109], [5.491, 6.452, 12.099], [8.313, 3.641, 8.077], [0.724, 9.724, 13.429], [1.916, 8.981, 12.561], [0.012, 2.103, 8.103], [10.301, 7.08, 9.883], [4.516, 6.73, 7.549], [3.172, 1.799, 6.229], [5.078, 5.465, 5.483], [3.427, 1.845, 7.84], [1.406, 8.846, 10.996], [9.659, 3.582, 10.293], [3.462, 0.288, 5.673], [4.916, 3.97, 7.795], [5.022, 1.549, 12.11], [6.458, 9.983, 9.266], [9.313, 2.744, 8.971], [0.028, 4.941, 14.356], [0.502, 9.185, 8.411], [0.23, 5.6, 18.041], [4.472, 3.807, 23.646], [1.996, 2.052, 25.403], [4.805, 5.557, 25.457], [10.055, 2.05, 25.458], [1.996, 5.554, 25.404], [1.534, 1.034, 17.107], [9.76, 8.85, 20.393], [3.362, 9.054, 23.93], [7.245, 9.055, 25.402], [5.95, 7.303, 25.032], [0.698, 3.799, 25.033], [4.472, 0.305, 23.646], [1.944, 7.304, 23.445], [0.697, 7.3, 25.032], [10.068, 3.741, 20.322], [0.33, 6.845, 20.634], [0.701, 0.3, 25.033], [8.613, 9.053, 23.93], [7.662, 5.578, 18.919], [5.744, 4.76, 20.45], [9.725, 0.301, 23.645], [9.454, 5.607, 19.875], [7.195, 7.3, 23.445], [0.141, 1.26, 15.038], [1.996, 9.052, 25.403], [7.506, 0.502, 19.579], [7.246, 5.556, 25.405], [7.008, 3.762, 16.389], [2.955, 6.564, 19.394], [7.236, 3.768, 21.351], [4.169, 3.719, 18.729], [5.678, 2.362, 21.493], [2.257, 7.47, 21.195], [1.032, 3.169, 21.616], [3.361, 5.556, 23.931], [5.947, 0.303, 25.033], [4.804, 9.053, 25.457], [7.242, 2.052, 25.402], [3.344, 7.994, 17.989], [2.109, 5.027, 18.464], [10.055, 5.551, 25.455], [1.945, 3.803, 23.447], [5.252, -0.263, 20.482], [8.612, 2.05, 23.931], [8.612, 5.551, 23.93], [4.802, 2.056, 25.458], [8.327, 9.359, 21.647], [2.958, 2.168, 21.848], [7.583, 3.093, 19.462], [9.722, 3.799, 23.646], [5.679, 1.682, 17.67], [3.362, 2.055, 23.93], [7.194, 0.302, 23.446], [10.019, -0.152, 19.226], [5.947, 3.804, 25.034], [6.734, 0.516, 21.466], [7.192, 3.805, 23.447], [8.482, 5.401, 21.664], [1.945, 0.305, 23.445], [9.723, 7.302, 23.643], [7.015, 7.282, 18.043], [7.48, 5.44, 13.426], [3.277, 5.516, 21.818], [5.849, -0.192, 18.624], [3.138, 1.212, 19.459], [4.473, 7.305, 23.644], [10.055, 9.051, 25.457], [2.351, 0.089, 21.001], [2.106, 3.929, 20.157], [4.068, 3.764, 20.921], [3.361, 9.022, 21.886], [10.158, 7.297, 16.779], [2.044, 3.499, 17.091], [0.896, 9.168, 21.436], [4.618, 7.348, 13.648], [9.613, 4.008, 15.313], [7.591, 9.25, 15.326], [0.23, 2.721, 16.438], [9.651, 9.128, 15.77], [2.916, -0.071, 15.056], [2.541, 8.994, 19.511], [6.322, 1.994, 15.622], [4.041, 10.171, 17.363], [4.244, 2.813, 15.84], [2.998, 5.941, 16.878], [8.087, 6.96, 16.274], [8.254, 9.563, 13.177], [4.792, 5.6, 14.633], [9.594, 0.67, 13.524], [5.613, -0.043, 15.228], [1.44, 4.017, 11.361], [4.128, 8.212, 15.739], [6.856, 5.556, 15.298], [8.359, 1.996, 21.744], [6.231, 4.08, 18.356], [3.26, 4.504, 15.467], [3.39, 1.859, 17.706], [1.541, 4.284, 14.488], [9.573, 2.355, 17.855], [10.044, 4.809, 12.797], [5.304, 8.2, 18.644], [0.594, 1.402, 20.998], [1.42, 8.366, 16.978], [7.129, 9.305, 17.277], [9.299, 1.656, 19.708], [9.072, 7.64, 18.741], [1.117, 10.076, 15.835]]}, "run_times": ["melt and quench of 2 cells with the learned potential PET-MAD, 64 runs (180 atoms): 3,702 to 5,894 s each on 4 vCPUs (AMD EPYC, Intel Xeon).", "r²SCAN relaxation, 128 runs (180 atoms): 91 to 1,520 s each on 16 vCPUs (AMD EPYC, Intel Xeon).", "HSE06 single point, 4 runs (180 atoms): 464 to 622 s each on 16 vCPUs (AMD EPYC)."]}